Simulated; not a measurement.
{"formula": "YH2Br", "space_group": "P-3m1", "property": "spin–orbit splittings at the band edges", "method": {"name": "r²SCAN with spin–orbit coupling", "program": "dft", "known_error": "In our tests on 11 semiconductors with no atom heavier than tellurium, r²SCAN's split-off energies were typically 5% under the measured ones (in Carrier and Wei, arXiv:cond-mat/0403409), while its gaps are usually too narrow, and its spin splittings have had only one test against measurement (Sakano et al., arXiv:1205.3005)."}, "notes": ["The bands, and so the gap, were made self-consistent with spin–orbit coupling, with no atom moved.", "The crystal has an inversion, which with time reversal keeps every level twofold, so no band's spins are split.", "The remaining notes are on the crystal's structure and ground state.", "The gap in r²SCAN+rVV10 is typically 20 to 30% too narrow, by our tests."], "structure": {"cell": {"a": 3.742, "c": 10.302}, "sites": [["Y", "2d", "1/3", "2/3", 0.1553], ["H", "2c", 0, 0, 0.1365], ["H", "2d", "1/3", "2/3", 0.9401], ["Br", "2d", "1/3", "2/3", 0.6565]], "relaxed_in": "r²SCAN+rVV10", "starting_structure": "a calculated one from the Alexandria database"}, "values": {"r²SCAN_gap_without_the_coupling_eV": 1.96, "r²SCAN_gap_with_the_coupling_eV": 1.97, "valence_top_at": "Γ", "conduction_bottom_at": "K", "valence_spin_splitting_meV": 0, "valence_spin_splitting_coefficient_α_eV_Å": 0, "conduction_spin_splitting_meV": 0, "conduction_spin_splitting_coefficient_α_eV_Å": 0}, "ground_state": {"method": "r²SCAN+rVV10", "program": "dft", "energy_above_hull_meV_per_atom": 0, "magnetic_order": "none"}, "notes_on_the_results": {"notes": ["Without the coupling, neither edge is a threefold level that lies clear of the other bands, so no split-off energy is given."]}, "run_times": {"this_property": ["r²SCAN single point, 2 runs (8 atoms): 3 s (72 k-points) and 10 s (400 k-points) on 4 vCPUs (AMD EPYC).", "r²SCAN single point with band energies, 2 runs (8 atoms, 72 k-points): 4 s (bands at 28 k-points) and 7 s (bands at 77 k-points) on 4 vCPUs (Intel Xeon).", "r²SCAN+SOC single point with band energies (8 atoms, 72 k-points, with a search for the band edges over many further k-points): 6 s on 16 vCPUs (AMD EPYC).", "Together these used 3.2 vCPU-minutes."]}}